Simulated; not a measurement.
{"formula": "Ba8RhAu3", "space_group": "C222", "property": "orbital make-up of the electronic states", "method": {"name": "r²SCAN, with Löwdin's projections of the states", "program": "our DFT code", "known_error": "In our tests on 61 crystals, our DFT code and VASP agreed within 0.05 eV on a centre and 1 point on a share nine times in ten, but another choice of orbitals often changes a share by 10 to 60% of itself, and typically moves a centre by 0.1 eV, or by 0.3 for an early metal's d and 0.7 for a metal's p."}, "notes": ["Our DFT code projects the states on free atoms' orbitals, made orthogonal by Löwdin's method, and our own script averages over energy, so counts and shares are approximate.", "A shell's centre is the mean energy of the middle 80% of its filled states, over all its element's atoms, and its marks are the means around their 10% and 90% points. Its count includes its share of the bonds, so a formally empty shell has one too.", "Energies are from the Fermi level, and states are counted down to −12 eV, or −17 for Ba 5p. A shell may have gaps between its marks, so its centre is a mean and needn't be a level. Weight in a distant band can pull a mark far out, and the centre too.", "Densities of states are of both spins, and are converged to about 5%, except beside narrow peaks and in dips. Those at the Fermi level are averaged over about 0.1 eV, so beside a steep edge they take in its tail.", "The rest of the states lies in shells that aren't named, such as most elements' outer s, or in no orbital, as between the atoms. Most metals' empty p shells aren't projected on, so their neighbours' counts and shares take in part of that weight.", "The empty d shell of Ba is projected on for the shares, and not for the counts.", "The d shell of Ba is wide enough to take in part of the neighbours' states, so its weight at the Fermi level can be too high.", "These states are calculated without spin–orbit coupling, which would split Au 5d and Ba 5p."], "structure": {"cell": {"a": 9.222, "b": 13.454, "c": 9.303}, "sites": [["Ba", "4g", 0, 0.2263, 0], ["Ba", "4h", 0, 0.2425, 0.5], ["Ba", "8l", 0.2336, 0.0069, 0.2351], ["Rh", "2a", 0, 0, 0], ["Au", "2d", 0, 0, 0.5], ["Au", "4k", 0.25, 0.25, 0.251]], "relaxed_in": "r²SCAN", "starting_structure": "a calculated one from the Alexandria database"}, "values": {"filled_shells": {"Ba 5p": {"electrons_per_atom": 6.0, "centre_eV": -14.45, "lower_mark_eV": -14.7, "upper_mark_eV": -14.2}, "Rh 4d": {"electrons_per_atom": 9.1, "centre_eV": -1.92, "lower_mark_eV": -2.0, "upper_mark_eV": -1.7}, "Au 5d": {"electrons_per_atom": 9.8, "centre_eV": -4.89, "lower_mark_eV": -5.0, "upper_mark_eV": -4.8}}, "states_at_the_fermi_level_per_eV_per_atom": 0.55, "mean_states_per_eV_per_atom_in_ranges_from_the_fermi_level": {"−1.5 to 0 eV": 0.56, "−0.3 to 0 eV": 0.46, "0 to 0.3 eV": 0.81, "0 to 1.5 eV": 1.4}, "shares_at_the_fermi_level_percent": {"Ba 5d": 66, "Rh 4d": 1, "Au 5d": 1, "the rest": 32}, "states_at_the_fermi_level_per_eV_per_atom_of_its_element": {"Ba 5d": 0.54, "Rh 4d": 0.072, "Au 5d": 0.014}}, "ground_state": {"method": "r²SCAN", "program": "our DFT code", "energy_above_hull_meV_per_atom": 0, "magnetic_order": "none"}, "notes_on_the_results": {"notes": ["Within 1.5 eV of the Fermi level the density of states, per eV and atom and averaged over about 0.1 eV, is highest (2.06) at +1.10 eV. Within 1.5 eV of the Fermi level it is lowest (0.053) at the lower end of that range."]}, "run_times": {"this_property": ["Our DFT code, r²SCAN single point with density of states, 2 runs (12 atoms, 100 k-points, 567-point k-mesh for the density of states): 78 to 90 s each on 16 vCPUs (AMD EPYC).", "Of these, the runs added for the analysis of the shells (methods run: r²SCAN) used 21 vCPU-minutes.", "Of these, the runs added for the analysis of the Fermi level (methods run: r²SCAN) used 24 vCPU-minutes.", "A calculation may also rest on runs that weren't added for it."]}}